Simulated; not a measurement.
{"formula": "NaCu2MnCl6", "space_group": "C2/c", "property": "orbital make-up of the electronic states", "method": {"name": "r²SCAN+U (U = 1.7 eV on Mn), with Löwdin's projections of the states", "program": "our DFT code", "known_error": "In our tests on eleven compounds of Cr to Ni, VASP's U, which acts on other orbitals than our DFT code's, gave the d states 1 to 9 points more of the valence edge, in one made the lowest empty state another band's, and moved the d states' centre up by up to 0.4 eV and the anion's p down by up to 0.6 in the five where those were compared, while another choice of orbitals often changes a share by 10 to 60% of itself."}, "notes": ["Our DFT code projects the states on free atoms' orbitals, made orthogonal by Löwdin's method, and our own script averages over energy, so counts and shares are approximate.", "A shell's centre is the mean energy of the middle 80% of its filled states, over all its element's atoms, and its marks are the means around their 10% and 90% points. Its count includes its share of the bonds, so a formally empty shell has one too.", "Energies are from the Fermi level, and states are counted down to −12 eV, or −17 for Cl 3p. A shell may have gaps between its marks, so its centre is a mean and needn't be a level. Weight in a distant band can pull a mark far out, and the centre too.", "The U lowers the filled states of the shell that it acts on and raises the empty ones, so these figures depend on its size.", "Densities of states are of both spins, and are converged to about 5%, except beside narrow peaks and in dips. Those at the Fermi level are averaged over about 0.1 eV, so beside a steep edge they take in its tail.", "The rest of the states lies in shells that aren't named, such as most elements' outer s, or in no orbital, as between the atoms. Most metals' empty p shells aren't projected on, so their neighbours' counts and shares take in part of that weight.", "The remaining notes are on the crystal's structure and ground state.", "r²SCAN binds monovalent Cu in halides too weakly against divalent Cu and the metal, by 0.3 to 0.5 eV for each Cu atom in our tests against measurement. So it makes the real CuCl, CuBr and CuI unstable, and halides with less Cu too stable.", "r²SCAN+U can choose the wrong magnetic order, or give one to a crystal that really has none."], "caution": "The crystal's structure or ground state is in some doubt; see the notes after the results.", "structure": {"cell": {"a": 11.882, "b": 11.583, "c": 6.549, "beta": 99.02}, "sites": [["Na", "4e", 0, 0.0873, 0.25], ["Cu", "8f", 0.1786, 0.4144, 0.296], ["Mn", "4e", 0, 0.7365, 0.25], ["Cl", "8f", 0.116, 0.2612, 0.0938], ["Cl", "8f", 0.1243, 0.1003, 0.6392], ["Cl", "8f", 0.1326, 0.4158, 0.6212]], "relaxed_in": "r²SCAN+U (U = 1.7 eV on Mn)", "starting_structure": "a calculated one from the Alexandria database"}, "values": {"filled_shells": {"Cu 3d": {"electrons_per_atom": 9.6, "centre_eV": -1.34, "lower_mark_eV": -3.6, "upper_mark_eV": -0.3}, "Mn 3d": {"electrons_per_atom": 5.2, "centre_eV": -3.67, "lower_mark_eV": -5.0, "upper_mark_eV": -1.7}, "Cl 3p": {"electrons_per_atom": 5.6, "centre_eV": -3.25, "lower_mark_eV": -5.0, "upper_mark_eV": -1.1}}, "states_at_the_fermi_level_per_eV_per_atom": 0.51, "mean_states_per_eV_per_atom_in_ranges_from_the_fermi_level": {"−1.5 to 0 eV": 1.26, "−0.3 to 0 eV": 0.82, "0 to 0.3 eV": 0.34, "0 to 1.5 eV": 0.068}, "shares_at_the_fermi_level_percent": {"Cu 3d": 62, "Cl 3p": 32, "Mn 3d": 4, "the rest": 2}, "states_at_the_fermi_level_per_eV_per_atom_of_its_element": {"Cu 3d": 1.6, "Mn 3d": 0.18, "Cl 3p": 0.28}}, "ground_state": {"method": "r²SCAN+U", "program": "our DFT code", "energy_above_hull_meV_per_atom": 34, "magnetic_order": "ferrimagnetic"}, "notes_on_the_results": {"notes": ["Within 1.5 eV of the Fermi level the density of states, per eV and atom and averaged over about 0.1 eV, is highest (2.01) at −1.05 eV. It stays above half of that from −1.48 to −0.43 eV. Within 1.5 eV of the Fermi level it is lowest (0.000) at the upper end of that range.", "The remaining notes are on the crystal's structure and ground state.", "The electrons with a U may settle in several states, and this is the lowest that a search found in this cell.", "The crystal comes out as a metal with its U, which suits insulators: a U favours moments, and an order of charges or orbitals that would open a gap can be missed."]}, "run_times": {"this_property": ["Our DFT code, r²SCAN+U single point with density of states (20 atoms, 150 k-points, 640-point k-mesh for the density of states, spin-polarised): 4.8 min on 16 vCPUs (Intel Xeon)."]}}